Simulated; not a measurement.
{"formula": "Rb8Co3O8", "space_group": "C2/m", "property": "magnetic ordering temperature, exchange couplings and magnons", "method": {"name": "r²SCAN+U (U = 2.3 eV on Co) fit to collinear orders' energies, with a classical Monte Carlo", "program": "The DFT code and UppASD 6.0.2", "known_error": "On oxides and fluorides with a U it was mostly too low, and came within a quarter of the measured ordering temperature for 7 of 9 in our first test but only 1 of 11 in a second, where it gave 0.1 to 2 times the measured one, and it was far too high for a ferromagnetic iodide."}, "notes": ["These values belong to the calculated collinear order, which may well not be the real one, and another order would have others.", "The couplings are from the energies of collinear orders, with the relaxed crystal held. 22 runs were made, in cells of up to 38 atoms. The k-meshes have 12 to 24 points.", "The model leaves out anisotropy, which can hold a collinear order against a small gain.", "The Curie–Weiss temperature is much rougher than an ordering temperature, and can have the wrong sign where couplings compete.", "A coupling's neighbours are the number of such pairs that an atom of its first site has, on average.", "With a U the couplings and magnons may still be too strong. Classical spins order too low, which can hide that in the temperature.", "An element's sites are numbered as they come in the structure.", "The remaining notes are on the crystal's structure and ground state.", "In our tests on oxides, the gap in r²SCAN with a U missed measured ones by 0.5 eV on average, and was about as often too wide as too narrow.", "r²SCAN+U can choose the wrong magnetic order, or give one to a crystal that really has none."], "caution": "Some of these results are doubtful; see the notes after them.", "values": {"curie_temperature_K": null, "mean_field_temperature_K": null, "curie_weiss_temperature_K": 6.6, "model_keeps_the_order": false, "magnon_bandwidth_meV": null, "mean_spins_with_what_they_induce_μB": {"Co1": 3.0, "Co2": 4.0}, "chief_couplings": [{"pair": "Co2–Co2", "distance_Å": 5.45, "neighbours": 2, "J_meV": 0.5}, {"pair": "Co2–Co2", "distance_Å": 5.6, "neighbours": 2, "J_meV": 0.39}, {"pair": "Co2–Co2", "distance_Å": 5.69, "neighbours": 2, "J_meV": -0.37}, {"pair": "Co2–Co2", "distance_Å": 7.28, "neighbours": 1, "J_meV": -0.4}, {"pair": "Co2–Co2", "distance_Å": 8.16, "neighbours": 2, "J_meV": 0.04}, {"pair": "Co1–Co1", "distance_Å": 5.69, "neighbours": 2, "J_meV": -0.55}, {"pair": "Co1–Co2", "distance_Å": 5.85, "neighbours": 4, "J_meV": 0.25}, {"pair": "Co1–Co2", "distance_Å": 6.04, "neighbours": 2, "J_meV": 0.47}, {"pair": "Co1–Co2", "distance_Å": 6.46, "neighbours": 4, "J_meV": 0.12}, {"pair": "Co1–Co2", "distance_Å": 8.3, "neighbours": 4, "J_meV": -0.01}]}, "structure": {"cell": {"a": 20.187, "b": 5.692, "c": 8.159, "beta": 107.56}, "sites": [["Rb", "4i", 0.1065, 0, 0.4496], ["Rb", "4i", 0.1708, 0, 0.963], ["Rb", "4i", 0.3037, 0, 0.7081], ["Rb", "4i", 0.472, 0, 0.2593], ["Co", "2a", 0, 0, 0], ["Co", "4i", 0.3124, 0, 0.3029], ["O", "4i", 0.0197, 0, 0.81], ["O", "4i", 0.2285, 0, 0.3292], ["O", "4i", 0.322, 0, 0.095], ["O", "4i", 0.388, 0, 0.4846]], "relaxed_in": "r²SCAN+U (U = 2.3 eV on Co)", "starting_structure": "a calculated one from the Alexandria database"}, "ground_state": {"method": "r²SCAN+U", "program": "dft", "energy_above_hull_meV_per_atom": 6, "magnetic_order": "ferromagnetic", "kind_of_order_is_decided_in_this_method": false}, "notes_on_the_results": {"notes": ["They are fitted to E = −Σ J e·e over pairs of unit vectors, so a positive J favours parallel spins. There are 12 couplings, out to 9.2 Å, which take in those of longer bonds. Of the couplings, 2 are too small to tell from none, and taken as none. The fit misses the energies by 0.01 meV per spin, where those energies span 2.2 meV per spin. One of the orders lies 0.06 meV per spin below the calculated order.", "All of one atom's couplings add up to: Co1 +1.30, Co2 +1.91 meV.", "Cooled in UppASD, the model ends in a spiral with a period of about 17 Å, 0.13 meV per spin below this order. That gain is 13.2% of the cooled state's energy. In that state the Co2–Co2 pairs at 5.69 Å that are parallel in this order have a mean cosine of −0.38, and the Co1–Co1 pairs at 5.69 Å that are parallel in this order have a mean cosine of −0.38.", "In a classical Monte Carlo (UppASD) the cooled state orders at 2.9 K, against 7.6 K in mean field. Since that state isn't the collinear order that was calculated, neither of its temperatures is given as a value.", "With the same couplings, quantum spins that all had one S would have mean-field and Curie–Weiss temperatures (S + 1)/S times as large as these classical ones. But the model's moments differ in size, and if the real spins do too, no such factor holds.", "The remaining notes are on the crystal's structure and ground state.", "The magnetic order is undecided, since the lowest states are too close to rank with confidence."]}, "run_times": {"this_property": ["r²SCAN+U single point, 3 runs (19 atoms, 24 k-points, spin-polarised): 51 to 79 s each on 4 vCPUs (Intel Xeon), summing to 3.0 min.", "r²SCAN+U single point, 19 runs (38 atoms, spin-polarised): from 16 s to 3.3 min (both of those: 12 k-points) on 16 vCPUs (Intel Xeon), summing to 17 min.", "UppASD, classical Heisenberg Monte Carlo temperature scan with the model's ground state (3 spins and 24 couplings per cell, supercells of some thousands of spins): 35 s on 16 vCPUs (AMD EPYC).", "Together these used 5.0 vCPU-hours."]}}